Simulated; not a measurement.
{"formula": "ScTiCuGa", "space_group": "F-43m", "property": "relaxed structure and formation energy", "method": {"name": "r²SCAN", "program": "dft", "known_error": "On alloys and other crystals with few anions or none in our tests, it missed measured formation enthalpies by 0.05 eV per atom and volumes by 1.5% on average. Its competing phases and elements may have used any of our builds. Put on one zero, their energies agreed within 0.13 meV per atom in nine of ten, but about one magnetic run in fifty ended in another state."}, "notes": ["A learned potential took the relaxation's first steps, and DFT finished it. No distortion of lower symmetry was looked for, except any that an order of spins or orbitals brings, so the crystal may be unstable against one.", "The hull is built from a list of measured and predicted phases of these elements, in the same method. Most of those were relaxed by a learned potential and then loosely by DFT, which in a few left the potential's cell as it was.", "In our tests the cohesive energies of 22 transition metals missed by 0.4 eV per atom on average, and a compound carries its elements' errors in proportion.", "The states at the Fermi level are averaged over about 0.1 eV.", "Our list of phases has no other structure of this formula, so none was compared.", "r²SCAN can give a metal moments that are too large, or that the real one lacks, and can choose the wrong order."], "caution": "Some of these results are doubtful; see the notes after them.", "structure": {"cell": {"a": 6.417}, "sites": [["Sc", "4a", 0, 0, 0], ["Ti", "4b", 0.5, 0.5, 0.5], ["Cu", "4c", 0.25, 0.25, 0.25], ["Ga", "4d", 0.75, 0.75, 0.75]], "relaxed_in": "r²SCAN", "before_relaxation": {"source": "a calculated one from the Open Quantum Materials Database", "space_group": "F-43m", "cell": {"a": 6.423}, "sites": [["Sc", "4a", 0, 0, 0], ["Ti", "4b", 0.5, 0.5, 0.5], ["Cu", "4c", 0.25, 0.25, 0.25], ["Ga", "4d", 0.75, 0.75, 0.75]]}}, "values": {"formation_energy_eV_per_atom": -0.372, "energy_above_hull_meV_per_atom": 80, "cohesive_energy_eV_per_atom": 4.23, "band_gap_eV": 0.0, "states_at_fermi_level_per_eV_per_atom": 0.3, "unenhanced_sommerfeld_coefficient_mJ_per_K2_per_mol_of_atoms": 0.71, "density_g_per_cm3": 5.68, "volume_Å3_per_atom": 16.51, "magnetic_order": "antiferromagnetic", "kind_of_order_is_decided_in_this_method": true, "net_moment_μB_per_formula_unit": 0.0, "dimensions_of_bonding": 3, "is_polar": false, "nearest_neighbours_Å": {"Sc–Cu": 2.78, "Sc–Ga": 2.78, "Ti–Cu": 2.78}, "neighbours": {"Sc": "4 Cu at 2.78 Å, 4 Ga at 2.78 Å and 6 Ti at 3.21 Å", "Ti": "4 Cu at 2.78 Å, 4 Ga at 2.78 Å and 6 Sc at 3.21 Å", "Cu": "4 Ti at 2.78 Å, 4 Sc at 2.78 Å and 6 Ga at 3.21 Å", "Ga": "4 Sc at 2.78 Å, 4 Ti at 2.78 Å and 6 Cu at 3.21 Å"}, "lowest_mixture_of_other_formulas": [{"formula": "Ti5Ga3", "space_group": "I4/mcm", "share_of_atoms": 0.4, "formation_energy_eV_per_atom": -0.507, "structure_is_from": "the Materials Project"}, {"formula": "ScCu", "space_group": "Pm-3m", "share_of_atoms": 0.3, "formation_energy_eV_per_atom": -0.27, "structure_is_from": "the Materials Project"}, {"formula": "ScCuGa", "space_group": "Imm2", "share_of_atoms": 0.3, "formation_energy_eV_per_atom": -0.561, "structure_is_from": "Alexandria"}], "energy_above_that_mixture_meV_per_atom": 80}, "notes_on_the_results": {"notes": ["The formation energy is relative to hcp Sc (ferromagnetic in r²SCAN, unlike the real metal; the moments lower that metal by about 40 meV per Sc atom), ω-Ti (lower in r²SCAN than its usual form), fcc Cu and α-Ga.", "In its magnetic order, a distortion strains the crystal by up to 1.4%, which is averaged out in the structure that is given."]}, "run_times": {"relaxation_and_ground_state": ["The learned potential PET-MAD, first guess at the structure, which DFT may not use (4 atoms): 11 s on 4 vCPUs (Intel Xeon).", "r²SCAN single point, 7 runs: from 5 s (4 atoms, 5×5×5 k-mesh, spin-polarised) to 38 s (8 atoms, 432 k-points, spin-polarised, light settings) on 4 vCPUs, summing to 2.2 min.", "r²SCAN single point, 4 runs (spin-polarised): from 13 s (16 atoms, 216 k-points, light settings) to 56 s (8 atoms, 1,728 k-points) on 16 vCPUs, summing to 2.1 min.", "r²SCAN relaxation (4 atoms, 8×8×8 k-mesh, spin-polarised, 4 steps): 10 s on 4 vCPUs (AMD EPYC).", "r²SCAN relaxation, 4 runs (spin-polarised): from 11 s (4 atoms, 3,456 k-points, 4 steps) to 25 s (16 atoms, 147 k-points, 5 steps) on 16 vCPUs (AMD EPYC), summing to 60 s.", "r²SCAN single point with band energies, 4 runs (8 atoms, 1,728 k-points, spin-polarised): from 24 s (bands at 14 k-points) to 66 s (bands at 160 k-points) on 16 vCPUs, summing to 2.5 min.", "Together these used 1.7 vCPU-hours."]}}